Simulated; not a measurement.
{"formula": "Sc2NiAuC", "space_group": "P4/mmm", "property": "relaxed structure and formation energy", "method": {"name": "r²SCAN", "program": "our DFT code", "known_error": "On alloys and other crystals with few anions or none in our tests, it missed measured formation enthalpies by 0.05 eV per atom and volumes by 1.5% on average. Its competing phases and elements may have used any of our builds. Put on one zero, their energies agreed within 0.13 meV per atom in nine of ten, but about one magnetic run in fifty ended in another state."}, "notes": ["A learned potential took the relaxation's first steps, and DFT finished it. No distortion of lower symmetry was looked for, except any that an order of spins or orbitals brings, so the crystal may be unstable against one.", "The values with spin–orbit coupling rest on a further run, with no atom moved. All the others leave it out. In our tests on six compounds, our DFT code and VASP differed by 0.01 eV per atom on average in the coupling's effect on the formation energy.", "The hull is built from a list of measured and predicted phases of these elements, in the same method. Most of those were relaxed by a learned potential and then loosely by DFT, which in a few left the potential's cell as it was.", "In our tests the cohesive energies of 22 transition metals missed by 0.4 eV per atom on average, and a compound carries its elements' errors in proportion.", "The states at the Fermi level are averaged over about 0.1 eV.", "Our list of phases has no other structure of this formula, so none was compared."], "values": {"formation_energy_eV_per_atom": -0.642, "energy_above_hull_meV_per_atom": 13, "cohesive_energy_eV_per_atom": 5.39, "band_gap_eV": 0.0, "states_at_fermi_level_per_eV_per_atom": 0.63, "unenhanced_sommerfeld_coefficient_mJ_per_K2_per_mol_of_atoms": 1.48, "density_g_per_cm3": 7.76, "volume_Å3_per_atom": 15.31, "magnetic_order": "none", "list_of_orders": [{"order": "spins opposed in all of the Ni–Ni pairs at 4.57 Å (0.2 μB on Ni)", "energy_meV_per_magnetic_atom": -1.1}, {"order": "no moments", "energy_meV_per_magnetic_atom": 0}], "formation_energy_with_spin_orbit_eV_per_atom": -0.653, "band_gap_with_spin_orbit_eV": 0.0, "states_at_fermi_level_with_spin_orbit_per_eV_per_atom": 0.59, "dimensions_of_bonding": 3, "is_polar": false, "nearest_neighbours_Å": {"Ni–C": 1.84, "Sc–C": 2.28, "Sc–Au": 2.93}, "neighbours": {"Sc": "2 C at 2.28 Å (180° apart), 4 Ni at 2.93 Å, 4 Au at 2.93 Å and 6 Sc (4 at 3.23 and 2 at 3.67 Å)", "Ni": "2 C at 1.84 Å (180° apart), 8 Sc at 2.93 Å and 4 Au at 3.23 Å", "Au": "8 Sc at 2.93 Å and 4 Ni at 3.23 Å", "C": "2 Ni at 1.84 Å (180° apart) and 4 Sc at 2.28 Å [CNi₂Sc₄ octahedron]"}, "shortest_distances_of_other_pairs_Å": {"Ni–Ni": 3.67, "Au–Au": 3.67}, "lowest_mixture_of_other_formulas": [{"formula": "Sc4Ni2C5", "space_group": "Pmm2", "share_of_atoms": 0.347, "formation_energy_eV_per_atom": -0.539, "structure_is_by_analogy": true}, {"formula": "ScAu2", "space_group": "I4/mmm", "share_of_atoms": 0.237, "formation_energy_eV_per_atom": -0.874, "structure_is_from": "the Materials Project"}, {"formula": "Sc3AuC", "space_group": "Pnma", "share_of_atoms": 0.21, "formation_energy_eV_per_atom": -0.76, "structure_is_from": "OQMD"}, {"formula": "ScNi2", "space_group": "Fd-3m", "share_of_atoms": 0.205, "formation_energy_eV_per_atom": -0.488, "structure_is_from": "the Materials Project"}], "energy_above_that_mixture_meV_per_atom": 13}, "structure": {"cell": {"a": 4.567, "c": 3.671}, "sites": [["Sc", "2e", 0, 0.5, 0.5], ["Ni", "1a", 0, 0, 0], ["Au", "1c", 0.5, 0.5, 0], ["C", "1b", 0, 0, 0.5]], "relaxed_in": "r²SCAN", "before_relaxation": {"source": "a calculated one from the Alexandria database", "space_group": "P4/mmm", "cell": {"a": 4.581, "c": 3.711}, "sites": [["Sc", "2e", 0, 0.5, 0.5], ["Ni", "1a", 0, 0, 0], ["Au", "1c", 0.5, 0.5, 0], ["C", "1b", 0, 0, 0.5]]}}, "notes_on_the_results": {"notes": ["The formation energy is relative to hcp Sc (ferromagnetic in r²SCAN, unlike the real metal; the moments lower that metal by about 40 meV per Sc atom), ferromagnetic fcc Ni, fcc Au and graphite.", "This is the lowest state found from eight collinear starts. The list's distances and energies, per Ni, are from rougher runs with fewer k-points, on the structure relaxed from parallel spins. With the two compared states relaxed and with the full k-points, the lowest of them no longer lies lower."]}, "run_times": {"relaxation_and_ground_state": ["The learned potential PET-OMat, first guess at the structure, which DFT may not use (5 atoms): 9 s on 4 vCPUs (AMD EPYC).", "Our DFT code, r²SCAN single point, 13 runs: from 7 s (5 atoms, 108 k-points, spin-polarised) to 52 s (10 atoms, 576 k-points, spin-polarised) on 4 vCPUs (AMD EPYC), summing to 3.3 min.", "Our DFT code, r²SCAN relaxation (5 atoms, 448 k-points, 4 steps): 12 s on 4 vCPUs (AMD EPYC).", "Our DFT code, r²SCAN single point with band energies (5 atoms, 588 k-points, bands at 265 k-points): 12 s on 4 vCPUs (AMD EPYC).", "Our DFT code, r²SCAN single point with density of states (5 atoms, 250 k-points, 2,000-point k-mesh for the density of states): 12 s on 4 vCPUs (AMD EPYC).", "Our DFT code, r²SCAN+SOC single point with density of states (5 atoms, 250 k-points, 2,000-point k-mesh for the density of states): 11 s on 16 vCPUs (Intel Xeon).", "Together these used 19 vCPU-minutes."]}}